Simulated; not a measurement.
{"molecule": "LuBr2", "what": "How lutetium dibromide ionises, takes up an electron and breaks into ions, in the gas", "formula": "Br2Lu", "about": "Each species is calculated as one molecule in vacuum, in its lowest form found. Molecules are chosen to fill series, and some have never been made.", "series": ["The ions of MBr2, in the gas", "The ions of LuX2, in the gas", "The ions of LuBrₙ, in the gas", "Ions by the loss of Br from MBr2, in the gas", "Ions by the loss of X from LuX2, in the gas", "Ions by the loss of Br from LuBrₙ, in the gas"], "method": {"program": "PySCF 2.15.1, with density fitting. Our own code converges most of its orbitals, by direct minimisation, moves the atoms, and does some of its sums in a faster order.", "structures": "Relaxed in ωB97X-D3(BJ) and def2-TZVP (def2-SVP on C and H past 12 atoms), with core potentials beyond Kr, and with diffuse s and p functions for an anion. Differences of its forces gave the harmonic vibrations. Hirshfeld's charges and spins rest on spherical, spin-restricted Hartree–Fock atoms in their ground configurations, with fractional fillings.", "search": "A neutral's shapes, conformers and spins were searched with the learned potential OrbMol-v2, and then with DFT. Each ion was relaxed in its likely spins, first in def2-SVP, from the neutral's structure, from forms that the potential proposed and, with up to 8 atoms, from stretched and bent ones. It's the lowest form that any start reached, even if its bonds changed. Other isomers weren't searched for, and may lie lower.", "energies": "Differences of single points on those structures, with all electrons and scalar relativity (X2C), in x2c-TZVPPall with diffuse s, p and d functions (on H, x2c-TZVPall with a diffuse s). Each electronic state is the lowest found in ωB97X-D3(BJ), and the other methods start from it. Open shells are unrestricted, and so is a singlet where that was found to lower it. The main method is ωB97M-V, whose VV10 term is added after convergence, and B2GP-PLYP is a double hybrid. Each species has the spin that is lowest in ωB97M-V, unless all three other functionals put another lower. PBE0, and r²SCAN more so, tend to spread a hole or an extra electron too widely, which makes such ions too stable. An anion counts only if it holds its electron, in ωB97M-V and at its own structure, since the energy of one that doesn't depends on the basis.", "CCSD(T)": "On BHandHLYP's determinant of the same state, in x2c-QZVPPall with diffuse s to f functions (on H, x2c-TZVPPall with diffuse s and p). The empty orbitals are cut to the natural ones with fillings over about 10⁻⁴, and MP2 adds the rest. The valence is correlated, with the outer core of groups 1 to 12 and the filled d shell of groups 13 and 14. It isn't extrapolated to a complete basis.", "shared_terms": "Every method's value includes the same spin–orbit shift, from two-component X2C with Boettger's screening, in a split-valence basis, with 30% exact and 70% non-collinear Slater exchange, whose spin part is scaled where a transition metal's spin would otherwise change. In tests that scaling itself lowered a state by up to 0.14 eV (2% of an ionisation energy), and which states had it isn't recorded. The shift can also miss much of a degenerate level's lowering, which matters most in small radicals of heavy metals. Adiabatic values and thresholds are for 0 K, with the same unscaled zero-point energies. Vertical ones have none. An affinity is positive where the anion lies below the neutral.", "neutrals_whose_search_was_refined_in_PBE0-D3(BJ)_in_dft": ["LuBr2"]}, "checks_against_measurements": ["On 24 measured vertical ionisation energies of transition metals' compounds (d⁰ and d¹⁰ halides and oxides, metallocenes and two carbonyls), ωB97M-V is off by a mean of 0.22 eV (2.3%), which passes the limit of 5% that was set beforehand, as do its trends. It had no case like this one, so this counts as unchecked.", "On 23 measured adiabatic ionisation energies of transition metals' compounds (small oxides, carbonyls, Cp compounds and three monofluorides), ωB97M-V is off by a mean of 0.22 eV (2.9%), which passes the limit of 5% that was set beforehand, as do its trends. It had no case like this one, so this counts as unchecked.", "On 36 measured adiabatic electron affinities of transition metals' compounds (mostly oxides and carbonyls, with only two halides), ωB97M-V is off by a mean of 0.20 eV (9.8%), which passes the limit of 12% that was set beforehand, as do its trends. It had no case like this one, so this counts as unchecked.", "On 14 measured vertical detachment energies (two thirds of them of metal halides' closed-shell anions), ωB97M-V is off by a mean of 0.13 eV (2.7%), but that is too few to judge. It gave no value for 1 more. Its mean signed error is -2.0%, and its largest is 0.22 eV. Its differences between related molecules are 17% off, and 5 of the 5 that are clearly not zero have the right sign. The other methods' mean errors are PBE0-D3(BJ) 11.1% on 14, r²SCAN-D4 15.0% on 14, B2GP-PLYP-D3(BJ) 5.4% on 14, CCSD(T) 1.2% on 14.", "On 16 measured thresholds of dissociative ionisation (of halomethanes, three hydrides and three carbonyls), ωB97M-V is off by a mean of 0.25 eV (2.1%), which passes the limit of 3% that was set beforehand, as do its trends. It had no case like this one, so this counts as unchecked.", "Vertical affinities and the other thresholds have no check of their own."], "check_of_the_search": "120 of these molecules, of up to 25 atoms, were drawn at random and calculated again from other starts, with twice the search. Of 63 main-group ones, 59 kept their ionisation energies and adiabatic affinity within 0.05 eV (about 0.5% of an ionisation energy), and in 1 a value changed by over 0.2 eV or only one search found the ion. Of 57 with a transition metal, 54 kept their ionisation energies and adiabatic affinity within 0.05 eV (about 0.5% of an ionisation energy), and in none a value changed by over 0.2 eV or only one search found the ion.", "check_in_a_second_code": "Psi4 1.11 repeated ωB97M-V's single points for 56 small molecules drawn at random, from its own first guess and with no search for the electronic state. Of 99 adiabatic ionisation energies and affinities, 88 agree within 0.02 eV (about 0.2% of an ionisation energy, or 1% of an affinity), and 9 differ by over 0.1 eV. In 8 of those Psi4's total energies are the higher, as they would be if it stopped in a higher state. The median difference is 0.3 meV. ", "ionisation": {"vertical_ionisation_energy": {"eV": {"ωB97M-V": 7.01, "PBE0-D3(BJ)": 7.07, "r²SCAN-D4": 7.06, "B2GP-PLYP-D3(BJ)": 7.03, "CCSD(T)": 6.96}, "agreement": "They agree on its sign, and span 0.11 eV (2% of ωB97M-V's).", "of_which_eV": {"spin–orbit": 0.0}}, "adiabatic_ionisation_energy": {"eV": {"ωB97M-V": 6.89, "PBE0-D3(BJ)": 6.91, "r²SCAN-D4": 6.88, "B2GP-PLYP-D3(BJ)": 6.92, "CCSD(T)": 6.91}, "agreement": "They agree on its sign, and span 0.04 eV (1% of ωB97M-V's).", "of_which_eV": {"zero-point": 0.01, "spin–orbit": 0.0}}, "the_ion's_relaxation_from_the_neutral's_structure_in_ωB97M-V_eV": -0.13, "the_orbital_that_is_emptied_in_ωB97M-V": {"percent_on": {"Lu 6s": 65, "Lu 5d": 14, "Br 4p": 5, "beyond the free atoms' filled and partly filled shells": 15}, "rms_radius_Å": 1.9, "without_that_electron_it_is_a": "singlet"}}, "attachment": {"vertical_electron_affinity": {"eV": {"ωB97M-V": 1.71, "PBE0-D3(BJ)": 1.55, "r²SCAN-D4": 1.44, "B2GP-PLYP-D3(BJ)": 1.6, "CCSD(T)": 1.74}, "agreement": "They agree on its sign, and span 0.30 eV (18% of ωB97M-V's).", "of_which_eV": {"spin–orbit": 0.0}}, "adiabatic_electron_affinity": {"eV": {"ωB97M-V": 1.93, "PBE0-D3(BJ)": 1.71, "r²SCAN-D4": 1.56, "B2GP-PLYP-D3(BJ)": 1.81, "CCSD(T)": 1.92}, "agreement": "They agree on its sign, and span 0.37 eV (19% of ωB97M-V's).", "of_which_eV": {"zero-point": 0.01, "spin–orbit": -0.01}}, "anion's_vertical_detachment_energy": {"eV": {"ωB97M-V": 2.02, "PBE0-D3(BJ)": 1.81, "r²SCAN-D4": 1.71, "B2GP-PLYP-D3(BJ)": 1.86, "CCSD(T)": 1.94}, "agreement": "They agree on its sign, and span 0.31 eV (15% of ωB97M-V's).", "of_which_eV": {"spin–orbit": -0.01}}, "the_ion's_relaxation_from_the_neutral's_structure_in_ωB97M-V_eV": -0.21, "the_extra_electron's_orbital_in_the_relaxed_anion_in_ωB97M-V": {"percent_on": {"Lu 6s": 70, "Lu 5d": 16, "Br 4p": 4, "beyond the free atoms' filled and partly filled shells": 9}, "rms_radius_Å": 2.3, "without_that_electron_it_is_a": "doublet"}}, "breaking": {"a_threshold_is": "The least energy that an electron has to bring, for two parts at rest in their lowest forms. An ion can appear later than that, since no barrier or rate of breaking is calculated, and attachment happens only at the molecule's resonances, which aren't calculated either. A negative threshold means that the step gives out energy. To break a bond into neutrals or an ion pair, an electron usually has to excite the molecule first, which can take several eV more than the energy given. Only the breaks that are listed were calculated, and another, such as one within a ligand or the loss of H2 or HX, may need less.", "breaks": [{"parts": [{"species": "LuBr", "name": "lutetium monobromide", "spins": {"LuBr": "singlet", "LuBr⁺": "doublet", "LuBr⁻": "doublet"}, "in_ωB97M-V_eV": {"adiabatic ionisation energy": 7.19, "adiabatic electron affinity": 0.24}}, {"species": "Br", "name": "bromine atom", "spins": {"Br": "doublet", "Br⁺": "triplet", "Br⁻": "singlet"}, "in_ωB97M-V_eV": {"adiabatic ionisation energy": 11.71, "adiabatic electron affinity": 3.23}}], "thresholds": [{"bond dissociation energy at 0 K": "LuBr2 → LuBr + Br", "eV": {"ωB97M-V": 3.64, "PBE0-D3(BJ)": 3.94, "r²SCAN-D4": 4.25, "B2GP-PLYP-D3(BJ)": 3.75, "CCSD(T)": 3.72}, "agreement": "They agree on its sign, and span 0.61 eV (17% of ωB97M-V's).", "of_which_eV": {"zero-point": -0.02, "spin–orbit": -0.13}}, {"dissociative ionisation": "e⁻ + LuBr2 → LuBr⁺ + Br + 2 e⁻", "eV": {"ωB97M-V": 10.83, "PBE0-D3(BJ)": 10.85, "r²SCAN-D4": 11.01, "B2GP-PLYP-D3(BJ)": 10.73, "CCSD(T)": 10.81}, "agreement": "They agree on its sign, and span 0.28 eV (3% of ωB97M-V's).", "of_which_eV": {"zero-point": -0.01, "spin–orbit": -0.13}, "dissociation_energy_of_LuBr2⁺_into_these_in_ωB97M-V_eV": 3.94}, {"dissociative ionisation": "e⁻ + LuBr2 → LuBr + Br⁺ + 2 e⁻", "eV": {"ωB97M-V": 15.35, "PBE0-D3(BJ)": 15.69, "r²SCAN-D4": 16.07, "B2GP-PLYP-D3(BJ)": 15.42, "CCSD(T)": 15.39}, "agreement": "They agree on its sign, and span 0.72 eV (5% of ωB97M-V's).", "of_which_eV": {"zero-point": -0.02, "spin–orbit": -0.18}, "dissociation_energy_of_LuBr2⁺_into_these_in_ωB97M-V_eV": 8.46}, {"dissociative attachment": "e⁻ + LuBr2 → LuBr⁻ + Br", "eV": {"ωB97M-V": 3.4, "PBE0-D3(BJ)": 3.44, "r²SCAN-D4": 3.63, "B2GP-PLYP-D3(BJ)": 3.47, "CCSD(T)": 3.27}, "agreement": "They agree on its sign, and span 0.36 eV (11% of ωB97M-V's).", "of_which_eV": {"zero-point": -0.02, "spin–orbit": -0.28}, "dissociation_energy_of_LuBr2⁻_into_these_in_ωB97M-V_eV": 5.33}, {"dissociative attachment": "e⁻ + LuBr2 → LuBr + Br⁻", "eV": {"ωB97M-V": 0.41, "PBE0-D3(BJ)": 0.68, "r²SCAN-D4": 0.93, "B2GP-PLYP-D3(BJ)": 0.52, "CCSD(T)": 0.46}, "agreement": "They agree on its sign, and span 0.52 eV (127% of ωB97M-V's).", "of_which_eV": {"zero-point": -0.02, "spin–orbit": 0.02}, "dissociation_energy_of_LuBr2⁻_into_these_in_ωB97M-V_eV": 2.34}, {"ion pair": "e⁻ + LuBr2 → LuBr⁺ + Br⁻ + e⁻", "eV": {"ωB97M-V": 7.6, "PBE0-D3(BJ)": 7.59, "r²SCAN-D4": 7.69, "B2GP-PLYP-D3(BJ)": 7.5, "CCSD(T)": 7.55}, "agreement": "They agree on its sign, and span 0.19 eV (3% of ωB97M-V's).", "of_which_eV": {"zero-point": -0.01, "spin–orbit": 0.02}}]}], "notes": ["In ωB97M-V the lowest dissociative ionisation here is e⁻ + LuBr2 → LuBr⁺ + Br + 2 e⁻, at 10.83 eV. It's the lowest in the other methods too.", "In ωB97M-V the lowest dissociative attachment here is e⁻ + LuBr2 → LuBr + Br⁻, at 0.41 eV. It's the lowest in the other methods too."]}, "structures": [{"species": "LuBr2", "spin": "doublet", "⟨S²⟩_in_ωB97M-V": 0.75, "in_ωB97X-D3(BJ)": {"parts": [{"part": "Lu", "count": 1, "Hirshfeld_charge_e": 0.55, "Hirshfeld_spin": 0.93}, {"part": "Br", "count": 2, "distances_Å": {"Lu–Br": 2.528}, "Hirshfeld_charge_e": -0.27, "Hirshfeld_spin": 0.04}], "angles_degrees": {"Br–Lu–Br": [134]}, "zero_point_energy_eV": 0.032, "harmonic_wavenumbers_cm⁻¹": "34 224 259", "atoms_Å": "Lu 0.000 0.000 0.000; Br 2.423 0.679 0.249; Br -1.968 0.950 -1.272"}}, {"species": "LuBr2⁺", "spin": "singlet", "starts_relaxed": {"by the learned potential": 22, "by DFT": 7}, "in_ωB97X-D3(BJ)": {"parts": [{"part": "Lu", "count": 1, "Hirshfeld_charge_e": 1.19}, {"part": "Br", "count": 2, "distances_Å": {"Lu–Br": 2.441}, "Hirshfeld_charge_e": -0.1}], "angles_degrees": {"Br–Lu–Br": [116]}, "zero_point_energy_eV": 0.039, "harmonic_wavenumbers_cm⁻¹": "56 277 299", "atoms_Å": "Lu 0.000 0.000 0.000; Br 2.247 0.953 0.035; Br -1.651 1.224 -1.317"}}, {"species": "LuBr2⁻", "spin": "singlet", "spins_relaxed": ["singlet", "triplet"], "starts_relaxed": {"by the learned potential": 36, "by DFT": 9}, "in_ωB97X-D3(BJ)": {"parts": [{"part": "Lu", "count": 1, "Hirshfeld_charge_e": -0.12}, {"part": "Br", "count": 2, "distances_Å": {"Lu–Br": 2.62}, "Hirshfeld_charge_e": -0.44}], "angles_degrees": {"Br–Lu–Br": [180]}, "zero_point_energy_eV": 0.026, "harmonic_wavenumbers_cm⁻¹": "17 18 170 216", "atoms_Å": "Lu 0.000 0.000 0.000; Br 2.465 -0.104 0.882; Br -2.464 0.088 -0.885"}}], "run_times": ["ωB97X-D3(BJ) relaxations of a neutral species, with its vibrations, and its single points in four functionals and with spin–orbit coupling, and its ions at that structure, its Hartree–Fock orbitals and its dipole in small fields, in PySCF, 3 runs (1 to 3 atoms): 18 to 828 s each on 4 vCPUs (AMD EPYC).", "CCSD(T) in a quadruple-zeta basis, in PySCF, 3 runs (3 atoms): 110 to 377 s each on 8 vCPUs (AMD EPYC, Intel Xeon).", "search over the ions' shapes, conformers and spins, with the learned potential OrbMol-v2 (3 atoms): 22 s on 4 vCPUs (AMD EPYC).", "ωB97X-D3(BJ) relaxations of a cation, with its vibrations, and its single points in four functionals and with spin–orbit coupling, in PySCF, 3 runs (1 to 3 atoms): 17 to 691 s each on 4 vCPUs (AMD EPYC).", "ωB97X-D3(BJ) relaxations of an anion, with its vibrations, and its single points in four functionals and with spin–orbit coupling, in PySCF, 3 runs (1 to 3 atoms): 22 to 1,355 s each on 4 vCPUs (AMD EPYC).", "search over shapes, conformers and spins, with the learned potential OrbMol-v2 (2 atoms): 13 s on 4 vCPUs (AMD EPYC).", "CCSD(T) in a quadruple-zeta basis, in PySCF, 6 runs (1 to 2 atoms): 13 to 248 s each on 4 vCPUs (AMD EPYC, Intel Xeon)."]}